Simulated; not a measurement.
{"material": "amorphous W₅₁Y₂₀Al₁₇Ta₁₂", "nominal_atomic_percent": {"Al": 17.0, "Ta": 12.0, "W": 51.0, "Y": 20.0}, "how_its_cells_were_made": "The learned potential PET-MAD-S 1.6 cooled 6 melts of about 100 atoms (starting temperature 3100 to 3800 K) at 34 to 42 K/ps, with its pressure corrected to DFT's, to 45% of their starting temperature, and then to 300 K in a few ps. VASP, in r²SCAN at one k-point, without spin, then relaxed each glass's atoms and volume at 0 K. So fast a quench leaves more disorder than a real glass has, and the composition may really crystallise or unmix.", "cell": "Number 1 of 6. One cell's values scatter about the glass's.", "atoms_in_the_cell": {"Al": 17, "Ta": 12, "W": 50, "Y": 19}, "structure": {"method": "A learned potential's quench, relaxed in r²SCAN by VASP.", "cubic_cell_side_angstrom": 12.342, "positions_angstrom": {"Al": [[3.77, 9.76, 11.76], [9.19, 3.19, 4.23], [11.02, 3.72, 9.33], [3.68, 5.12, 11.65], [10.31, 6.16, 5.88], [4.44, 6.76, 8.58], [4.81, 2.66, 11.31], [7.06, 4.83, 2.75], [5.6, 9.98, 6.59], [1.98, 11.53, 3.9], [0.71, 1.92, 4.79], [1.78, 2.77, 7.41], [7.84, 11.23, 7.06], [8.5, 10.39, 0.68], [10.38, 7.91, 8.1], [5.0, 11.35, 1.1], [11.77, 10.2, 5.07]], "Ta": [[5.84, 4.78, 7.39], [3.83, 6.98, 3.25], [1.44, 4.63, 1.12], [3.5, 2.29, 4.57], [11.38, 11.03, 0.19], [4.55, 2.45, 7.0], [9.19, 3.04, 1.41], [7.69, 5.31, 5.33], [5.36, 7.32, 5.9], [9.85, 0.88, 11.57], [4.11, 4.29, 2.23], [2.97, 8.65, 7.05]], "W": [[6.55, 7.33, 3.54], [8.63, 5.49, 0.55], [10.3, 10.46, 7.55], [2.53, 7.87, 10.17], [10.13, 10.28, 2.81], [12.04, 8.68, 10.24], [9.51, 5.7, 3.37], [6.54, 3.87, 0.35], [7.97, 11.61, 9.82], [6.17, 5.16, 10.37], [1.21, 9.22, 12.31], [11.21, 5.77, 1.47], [5.14, 4.59, 4.77], [1.25, 4.26, 10.4], [10.82, 8.38, 0.63], [3.09, 9.54, 2.08], [5.7, 8.79, 1.34], [3.23, 7.32, 0.55], [4.44, 12.27, 3.55], [7.76, 7.89, 11.93], [6.4, 10.14, 11.15], [0.4, 9.94, 2.46], [12.07, 1.62, 0.83], [0.04, 7.65, 5.98], [9.44, 9.57, 10.65], [5.67, 11.91, 8.51], [3.23, 1.63, 9.49], [4.24, 1.67, 1.41], [1.07, 7.38, 2.09], [11.99, 0.08, 3.0], [8.63, 7.95, 2.17], [3.75, 4.09, 9.16], [4.6, 9.52, 9.13], [11.43, 3.81, 11.97], [4.68, 12.27, 10.83], [11.25, 7.83, 3.57], [5.21, 7.55, 11.0], [4.29, 9.69, 4.33], [9.63, 0.41, 1.93], [5.9, 0.42, 5.79], [0.69, 6.56, 11.69], [0.44, 9.42, 7.71], [8.91, 3.51, 11.11], [2.29, 2.48, 11.92], [5.87, 6.29, 0.91], [1.83, 8.62, 4.49], [1.9, 2.24, 2.45], [11.53, 3.09, 2.79], [7.37, 2.66, 6.19], [11.16, 11.2, 9.75]], "Y": [[0.12, 0.1, 7.04], [9.48, 1.15, 8.3], [8.8, 8.66, 5.38], [6.66, 2.29, 9.26], [0.17, 1.4, 10.09], [6.57, 2.07, 3.36], [8.66, 4.98, 8.22], [3.22, 11.86, 6.7], [11.13, 3.43, 6.4], [7.11, 10.75, 3.43], [2.04, 10.98, 9.74], [0.78, 5.19, 4.15], [0.42, 6.11, 8.34], [10.17, 6.34, 10.6], [2.08, 12.02, 0.7], [9.65, 0.32, 5.03], [7.34, 8.25, 8.63], [2.89, 5.46, 6.4], [7.06, 0.88, 0.2]]}}, "density": {"method": "The volume that VASP's r²SCAN gave after the learned potential's quench.", "known_error": "Against 31 measured amorphous metals it was 3% high on average, and its root-mean-square error in a change was 9%.", "g_per_cm3": 11.9}, "resistivity": {"method": "Calculated by the Kubo–Greenwood formula, in r²SCAN without spin, by our plane-wave PAW DFT code, at 500 eV on a shifted 3×3×3 mesh. The formula's delta function is broadened to a half-width of 0.1 eV at 1/e of its height. The conductivity is averaged over the axes. The structure is VASP's relaxed one, with no thermal motion, so the temperature enters only by the Fermi function. Spin–orbit coupling, localisation beyond the cell, and a real sample's impurities, voids and surfaces are left out.", "known_error": "It narrowly missed our bar on 93 measured amorphous metals with under 40% of Mn, Fe and Co. It was about 10% low on average, and the root-mean-square error of the logarithm was 26% (32% among films), against 53% for one constant. By a split made afterwards, the 71 that are based on transition metals give 21% against 28%, with 83% of clearly different pairs in the right order, where our bar is 85%. All ten that measure over 300 µΩ cm came out at 0.4 to 0.7 of that. Only one of the 93 held nitrogen, and none was a boride or phosphide of an early transition metal.", "cautions": ["Some of these results are doubtful; see the notes after them."], "at_300_k_microohm_cm": 189.0, "at_other_broadenings_microohm_cm": {"0.05 eV": 209.0, "0.2 eV": 177.0, "0.4 eV": 169.0}, "notes_on_the_results": {"cautions": ["In this cell, the program found no broadening at which the conductivity is level at 300 K.", "Among the checked alloys that were calculated at 100 to 200 µΩ cm, one constant did as well as this method (22%), so a small difference from another such alloy may not be real."]}}, "density_of_states": {"method": "Our sums over the same levels, in r²SCAN without spin, by our plane-wave PAW DFT code, each broadened by exp(−x²/s²) with s = 0.15 eV, and counting both spins.", "known_error": "It wasn't checked against measurements. A measured Sommerfeld coefficient is larger than the bare one, by the electrons' coupling to vibrations and spins.", "at_the_fermi_level_per_ev_and_atom": 0.71}, "run_times": ["r²SCAN ground state and Kubo–Greenwood sums in our DFT code (98 atoms): 285 s on 16 vCPUs (AMD EPYC)."]}